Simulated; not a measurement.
{"formula": "C10H16MnO9S", "space_group": "P2_1", "property": "altermagnetism and spin splitting", "method": {"name": "r²SCAN+rVV10", "program": "dft", "known_error": "Its classing of a given order agreed with a second analysis for all 137 antiferromagnets in our tests, and r²SCAN overstated the largest splitting by 40% in the one metal that we set against photoemission (Yang et al., arXiv:2405.12575)."}, "notes": ["These values belong to the calculated collinear order, which may well not be the real one, and another order would have others.", "The remaining notes are on the crystal's structure and ground state.", "Without a U, the gap in r²SCAN+rVV10 of a compound with moments on an open d shell can be several times too narrow.", "r²SCAN+rVV10 can choose the wrong magnetic order, or give one to a crystal that really has none."], "caution": "Some of these results are doubtful; see the notes after them.", "structure": {"cell": {"a": 5.008, "b": 11.23, "c": 11.917, "beta": 95.19}, "sites": [["Mn", "2a", 0.0706, 0.0018, 0.4079], ["H", "2a", 0.0543, 0.3087, 0.8605], ["H", "2a", 0.0779, 0.445, 0.3844], ["H", "2a", 0.1469, 0.5835, 0.404], ["H", "2a", 0.1424, 0.4371, 0.1106], ["H", "2a", 0.2447, 0.8568, 0.9982], ["H", "2a", 0.2518, 0.2152, 0.4132], ["H", "2a", 0.295, 0.8787, 0.8137], ["H", "2a", 0.3683, 0.0382, 0.2277], ["H", "2a", 0.3635, 0.8206, 0.4719], ["H", "2a", 0.4174, 0.2195, 0.7979], ["H", "2a", 0.4117, 0.1258, 0.6779], ["H", "2a", 0.4297, 0.4868, 0.959], ["H", "2a", 0.4833, 0.9243, 0.2897], ["H", "2a", 0.5154, 0.8411, 0.7134], ["H", "2a", 0.5134, 0.1389, 0.4193], ["H", "2a", 0.4583, 0.4296, 0.4783], ["C", "2a", 0.0212, 0.6183, 0.1344], ["C", "2a", 0.0493, 0.7366, 0.1018], ["C", "2a", 0.1067, 0.2588, 0.6648], ["C", "2a", 0.1561, 0.7406, 0.6985], ["C", "2a", 0.1624, 0.5288, 0.0838], ["C", "2a", 0.221, 0.7642, 0.0205], ["C", "2a", 0.2866, 0.1718, 0.7346], ["C", "2a", 0.326, 0.5571, 0.9999], ["C", "2a", 0.3583, 0.6755, 0.9677], ["C", "2a", 0.3776, 0.8039, 0.7702], ["O", "2a", 0.0545, 0.2986, 0.3274], ["O", "2a", 0.1185, 0.7244, 0.3762], ["O", "2a", 0.1373, 0.082, 0.7851], ["O", "2a", 0.1536, 0.5032, 0.44], ["O", "2a", 0.2003, 0.3627, 0.6528], ["O", "2a", 0.1968, 0.635, 0.6658], ["O", "2a", 0.3149, 0.9656, 0.2656], ["O", "2a", 0.3496, 0.1504, 0.4568], ["O", "2a", 0.3601, 0.8959, 0.5123], ["S", "2a", 0.4149, 0.2122, 0.1328]], "relaxed_in": "r²SCAN+rVV10", "starting_structure": "a measured one from the Crystallography Open Database"}, "values": {"is_altermagnet": true, "largest_spin_moment_within_a_sphere_μB": 4.23, "wave_type": "d", "mean_splitting_in_the_top_1_eV_of_filled_states_eV": 0.001, "mean_splitting_in_the_bottom_1_eV_of_empty_states_eV": 0.008, "largest_splitting_in_those_filled_states_eV": 0.006, "is_clearly_below_other_sorts_of_order": false, "best_other_order_less_best_altermagnet_meV_per_magnetic_atom": null}, "ground_state": {"method": "r²SCAN+rVV10", "program": "dft", "energy_above_hull_meV_per_atom": 142, "magnetic_order": "antiferromagnetic", "kind_of_order_is_decided_in_this_method": false}, "notes_on_the_results": {"notes": ["In the calculated order, spins are parallel out to 5.01 Å, and opposed in all of the Mn–Mn pairs at 6.09 Å and in all at 7.29 Å. The real crystal's pattern can be another.", "It is an altermagnet, of d-wave type. No translation or inversion takes one spin's atoms to the other's, but a twofold screw rotation does. So the two spins' bands are split, with a sign that changes across two surfaces through Γ. Of the orders that were searched, the best that isn't an altermagnet came out no higher than it. That compares the best order of each sort on the structure and k-points of the search's rougher runs, and so leaves out what each gains by relaxing. An order that alternates from cell to cell is no altermagnet. For each of the 7 distinct ways to double the cell, the one that is most like this order was also run, with no atom moved from this order's own relaxed structure. The lowest of those, which alternates across the (001) planes, lies within 0.5 meV per Mn of it, which is too close to rank.", "The splittings leave out spin–orbit coupling, and are between each band and the same band of the other spin at its k-point. A mean splitting is over a mesh of 251 k-points that is skewed to keep off the planes where symmetry allows no splitting. The largest splitting found in the top 1 eV of the filled states is 0.006 eV, between −0.83 and −0.82 eV from the valence top, at a point near k = (0.29, 0.33, −0.5). Bands are paired in order of energy, which understates a splitting where they cross. Here k is in the reciprocal axes of the conventional cell.", "The remaining notes are on the crystal's structure and ground state.", "Its volume ends 6% smaller than in the measured structure from which it began. The calculation leaves out thermal and zero-point expansion.", "The magnetic order is undecided, since the lowest states are too close to rank with confidence.", "The gap depends on the order: in r²SCAN+rVV10 and on the same k-points, another state, with a net moment of 5.0 μB per formula unit, has a gap that is 0.06 eV narrower."]}, "run_times": {"this_property": ["r²SCAN+rVV10 single point with band energies (74 atoms, 72 k-points, bands at 125 k-points, spin-polarised): 4.3 min on 16 vCPUs (AMD EPYC).", "r²SCAN+rVV10 single point, 8 runs (spin-polarised): from 57 s to 94 s (both of those: 148 atoms, 24 k-points) on 16 vCPUs (AMD EPYC), summing to 10 min.", "Together these used 3.9 vCPU-hours."]}}